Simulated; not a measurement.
{"material": "ZrO2 with Er on 6.25% of the cation sites and compensating vacancies on 1.56% of the O sites, as a (111) film at 0% biaxial strain", "series": ["ZrO2 with 2 X on cation sites and 1 anion vacancy, in a cell of 32 formula units, as a (111) film at 0% strain: the element X changes", "Fluorite oxides with 2 Er on cation sites and 1 anion vacancy, in a cell of 32 formula units, as a (111) film at 0% strain: the host changes", "ZrO2 with 2 Er on cation sites and 1 anion vacancy, in a cell of 32 formula units, as a (111) film: the strain changes"], "method": "Plane-wave PAW DFT in our DFT code, with static nuclei, in a neutral periodic cell of 32 formula units, Zr30Er2O63. Structures were searched with the learned potential PET-MAD, which also proposed the steps, and relaxed on r²SCAN+rVV10's forces at the k-point (¼, ¼, ¼). Values in r²SCAN, PBEsol and LDA are each relaxed again in that functional, on its own lattice, and HSE06's are single points on the r²SCAN+rVV10 structures. Energies, gaps and charges are taken on four k-points that include Γ, after a search for lower electronic states, which also tries spin in the main method, and in the others if the gap is narrow. A gap is between the last filled and the first empty level there, a defect's included. The smooth cutoff is centred at 570 eV, or 510 eV in HSE06. The film is a bulk cell with no surfaces, whose plane is held at this strain from the same composition's stress-free polar phase (positive is tensile). It can stretch and shear out of that plane. The polar phase's long axis is a, its polar and spacer layers alternate along b, and its polar axis is c. Space groups are those of the pure oxides. The starting state was tested for a plateau by relaxing its atoms further, towards 0.001 eV/Å, and then its cell if they moved, and any fall of over 0.5 meV per formula unit was kept. The reversed states and any minimum on a route weren't tested so. The cations are in one fixed quasi-random arrangement. The 4f shell of Er is held in the core. Coordinations are Hoppe's effective ones, with their weighted bond lengths. The dopants' and vacancies' sites aren't searched again in the reversed state, so it can differ in energy. Uniform reversal is a climbing elastic band on which the rows of anions along c are held in step, as is the ions' net shift along a and b. The atoms are otherwise free. A barrier is its top over the starting state. That top wasn't tested for a second unstable direction, so a lower way may lie beside it. The polarisation is half the charge that a reversal moves along c, by Berry phases. Those phases, and the images' and the reversed state's energies, are at (¼, ¼, ¼). The steepest slope is the field along c at which the band's own path would run downhill throughout. Nothing is relaxed in a field, so it only estimates the intrinsic coercive field. Real films switch by nuclei and moving walls, at lower fields. The free path holds no atoms, and its barrier depends on the cell's size. It was searched with PET-MAD, on which its way between the saddles rests. The other methods have only the saddle that is highest in the main one.", "known_errors": ["The checks against measurements give mean differences, for r²SCAN+rVV10 unless another method is named. Our marks were set beforehand. A value's is in brackets, and changes between compositions or stresses have to be within 50% of their size, with 80% going the right way.", "The polarisation by the tetragonal route, against spontaneous ones inferred from Y-doped HfO2 films: 12% off on 3 values (mark 20%). This met our marks.", "That polarisation, against √3 times the remanent one of (111) HfO2 films with Ce, Y or Zr: 2.1 times as large on 5 values (mark 20%); the changes are 46% off; 2 of 2 go the right way. This missed our marks. A remanent value counts only the part of a film that is polar and switches.", "The steepest slope of a uniform reversal's energy against its polarisation, on the route where it's least, against the coercive fields along c of (111) HfO2 films with Ce, Y or Zr: 7.7 times as large on 5 values (mark 50%). This missed our marks. Films switch by nuclei and moving walls.", "Barriers have no measured values. Other dopants weren't checked, nor the effects of vacancies or strain.", "VASP's r²SCAN+rVV10 differs by 4% on 22 barriers (of 74 meV per formula unit on average).", "In undoped crystals, on 24 barriers (of 106 meV per formula unit on average), the differences from the RPA are 5% for r²SCAN+rVV10, 7% for r²SCAN, 5% for PBEsol, 9% for LDA and 12% for HSE06.", "The free path is searched twice, the second time harder, and the lower sound one is kept. ", "Our DFT code warns that the Berry phases' mesh is coarse, but 2×2×4 k-points changed 15 polarisations by 0.3% at most.", "Another quasi-random arrangement of the dopants changed 48 uniform barriers by 11% on average, and 37 meV per formula unit at most."], "starting_state": {"r²SCAN+rVV10": {"a_b_c_A": [5.274, 5.076, 5.116], "volume_per_cation_site_A3": 34.24, "by_element": {"Er": {"coordination": 6.4, "bond_A": 2.251, "bader_charge_e": 2.2}, "Zr": {"coordination": 6.6, "bond_A": 2.144, "bader_charge_e": 2.69}, "O": {"coordination": 3.4, "bond_A": 2.147, "bader_charge_e": -1.35}}, "mean_anion_shifts_from_fluorite_A": {"tetragonal_along_a": 0.344, "polar_along_c": 0.269, "antipolar_along_c": 0.262}, "mean_stress_in_the_plane_GPa": 0.1}, "gap_eV": {"r²SCAN+rVV10": 3.72, "HSE06": 4.83}}, "uniform_reversal": {"by the tetragonal structure": {"motion": "The threefold oxygens go back through their fluorite sites, and the same layers end polar.", "barrier_meV_per_formula_unit": {"r²SCAN+rVV10": 31.8, "r²SCAN": 31.5, "PBEsol": 31.5, "HSE06": 31.8}, "polarisation_uC_per_cm2": {"r²SCAN+rVV10": 48.3, "r²SCAN": 46.6, "PBEsol": 49.1, "LDA": 50.7}, "steepest_slope_as_a_field_there_and_back_MV_per_cm": {"r²SCAN+rVV10": [7.6, 6.3], "r²SCAN": [7.6, 6.0], "PBEsol": [7.5, 6.4], "LDA": [8.1, 7.2]}, "reversed_state's_energy_meV_per_formula_unit": {"r²SCAN+rVV10": 12.4, "r²SCAN": 12.3, "PBEsol": 11.5, "LDA": 11.1}, "r²SCAN+rVV10": {"tetragonal_minimum": "yes", "polarisation_normal_to_the_film_uC_per_cm2": 28.1, "anions'_mean_travel_against_the_cations_A": 0.532, "effective_charge_of_an_anion_over_that_travel_e": -1.97, "images": {"charge_switched_uC_per_cm2": [0.0, 6.2, 12.5, 18.7, 24.1, 35.7, 47.1, 57.4, 66.6, 74.2, 83.0, 90.0, 96.6], "energy_meV_per_formula_unit": [0.0, 4.8, 14.8, 22.5, 24.6, 16.8, 9.6, 16.8, 27.7, 31.8, 26.3, 17.1, 12.4], "largest_force_left_eV_per_A": 0.03}}, "top": {"r²SCAN+rVV10": {"a_b_c_A": [5.259, 5.097, 5.1], "angles_deg": [89.9, 90.3, 90.0], "volume_per_cation_site_A3": 34.17, "by_element": {"Er": {"coordination": 6.6, "bond_A": 2.254, "bader_charge_e": 2.21}, "Zr": {"coordination": 6.4, "bond_A": 2.138, "bader_charge_e": 2.69}, "O": {"coordination": 3.3, "bond_A": 2.144, "bader_charge_e": -1.35}}, "mean_anion_shifts_from_fluorite_A": {"tetragonal_along_a": 0.294, "polar_along_c": -0.132, "antipolar_along_c": -0.106}, "mean_stress_in_the_plane_GPa": -0.5}, "gap_eV": {"r²SCAN+rVV10": 4.09, "HSE06": 5.19}}}, "with the layers changing roles": {"motion": "The spacer layers turn polar as the polar ones turn into spacers. Halfway is the Pbcn structure, or the tetragonal one where the antipolar shift vanishes.", "barrier_meV_per_formula_unit": {"r²SCAN+rVV10": 33.1, "r²SCAN": 32.4, "PBEsol": 32.8, "HSE06": 31.9}, "polarisation_uC_per_cm2": {"r²SCAN+rVV10": 48.0, "r²SCAN": 46.0, "PBEsol": 48.6, "LDA": 50.3}, "steepest_slope_as_a_field_there_and_back_MV_per_cm": {"r²SCAN+rVV10": [7.6, 6.1], "r²SCAN": [7.5, 6.1], "PBEsol": [7.8, 5.9], "LDA": [8.0, 6.4]}, "reversed_state's_energy_meV_per_formula_unit": {"r²SCAN+rVV10": 14.9, "r²SCAN": 14.4, "PBEsol": 15.3, "LDA": 16.2}, "antipolar_shift_near_halfway_A": {"r²SCAN+rVV10": 0.01, "r²SCAN": 0.01, "PBEsol": 0.01, "LDA": 0.01}, "r²SCAN+rVV10": {"polarisation_normal_to_the_film_uC_per_cm2": 27.9, "anions'_mean_travel_against_the_cations_A": 0.528, "effective_charge_of_an_anion_over_that_travel_e": -1.97, "images": {"charge_switched_uC_per_cm2": [0.0, 3.8, 7.5, 11.4, 15.3, 19.6, 24.2, 29.1, 34.4, 39.7, 48.6, 55.7, 61.4, 66.7, 71.6, 74.6, 80.5, 84.4, 88.3, 92.1, 95.9], "energy_meV_per_formula_unit": [0.0, 6.4, 12.6, 18.7, 23.6, 26.0, 25.2, 21.7, 16.8, 13.8, 17.4, 24.0, 29.6, 32.7, 33.1, 30.3, 25.8, 20.7, 16.7, 14.9], "largest_force_left_eV_per_A": 0.07}}, "top": {"r²SCAN+rVV10": {"a_b_c_A": [5.252, 5.105, 5.099], "angles_deg": [89.8, 90.4, 90.0], "volume_per_cation_site_A3": 34.18, "by_element": {"Er": {"coordination": 6.6, "bond_A": 2.258, "bader_charge_e": 2.21}, "Zr": {"coordination": 6.4, "bond_A": 2.136, "bader_charge_e": 2.69}, "O": {"coordination": 3.3, "bond_A": 2.142, "bader_charge_e": -1.35}}, "mean_anion_shifts_from_fluorite_A": {"tetragonal_along_a": 0.296, "polar_along_c": -0.134, "antipolar_along_c": 0.123}, "mean_stress_in_the_plane_GPa": -0.8}, "gap_eV": {"r²SCAN+rVV10": 4.03, "HSE06": 5.14}}}, "across the cation planes": {"motion": "The threefold oxygens go on through a plane of cations, by the Pbcm structure. That moves charge the opposite way to the other two routes.", "barrier_meV_per_formula_unit": {"r²SCAN+rVV10": 135.3, "r²SCAN": 146.3, "PBEsol": 138.1, "LDA": 137.9, "HSE06": 165.4}, "polarisation_uC_per_cm2": {"r²SCAN+rVV10": 66.4, "r²SCAN": 67.7, "PBEsol": 66.3, "LDA": 66.6}, "steepest_slope_as_a_field_there_and_back_MV_per_cm": {"r²SCAN+rVV10": [15.9, 14.3], "r²SCAN": [16.5, 15.3], "PBEsol": [16.4, 15.0], "LDA": [17.1, 15.7]}, "reversed_state's_energy_meV_per_formula_unit": {"r²SCAN+rVV10": 2.3, "r²SCAN": 2.4, "PBEsol": 2.2, "LDA": 2.0}, "r²SCAN+rVV10": {"polarisation_normal_to_the_film_uC_per_cm2": 38.7, "anions'_mean_travel_against_the_cations_A": 0.718, "effective_charge_of_an_anion_over_that_travel_e": -2.01, "images": {"charge_switched_uC_per_cm2": [0.0, 7.7, 18.2, 31.3, 47.2, 64.9, 83.5, 100.2, 114.3, 125.1, 132.9], "energy_meV_per_formula_unit": [0.0, 7.2, 34.7, 78.5, 118.3, 135.1, 119.0, 78.8, 35.8, 9.5, 2.3], "largest_force_left_eV_per_A": 0.06}}, "top": {"r²SCAN+rVV10": {"a_b_c_A": [5.318, 5.022, 5.042], "angles_deg": [91.4, 90.3, 90.1], "volume_per_cation_site_A3": 33.65, "by_element": {"Er": {"coordination": 6.2, "bond_A": 2.263, "bader_charge_e": 2.2}, "Zr": {"coordination": 6.1, "bond_A": 2.127, "bader_charge_e": 2.67}, "O": {"coordination": 3.1, "bond_A": 2.12, "bader_charge_e": -1.34}}, "mean_anion_shifts_from_fluorite_A": {"tetragonal_along_a": 0.357, "polar_along_c": 0.611, "antipolar_along_c": 0.611}, "mean_stress_in_the_plane_GPa": 1.5}, "gap_eV": {"r²SCAN+rVV10": 3.63, "HSE06": 4.68}}}}, "easiest_uniform_route": {"r²SCAN+rVV10": "by the tetragonal structure or with the layers changing roles (within 2 meV)", "r²SCAN": "by the tetragonal structure or with the layers changing roles (within 2 meV)", "PBEsol": "by the tetragonal structure or with the layers changing roles (within 2 meV)", "HSE06": "by the tetragonal structure or with the layers changing roles (within 2 meV)"}, "lowest_free_path_found": {"search": "PET-MAD relaxed 14 paths, towards 3 reversed states. The one that was kept, by its r²SCAN+rVV10 top, began as the route by the tetragonal structure, taken as a moving front. It has 2 high summits in PET-MAD, of which r²SCAN+rVV10 refined 1.", "barrier_meV_per_formula_unit": {"r²SCAN+rVV10": 28.3, "r²SCAN": 28.3, "PBEsol": 27.9, "LDA": 23.8, "HSE06": 28.3}, "r²SCAN+rVV10": {"barrier_eV_per_cell": 0.91, "barrier_over_the_lowest_uniform_one": 0.89, "rows_of_oxygen_at_the_top": {"under a fifth of the way": 0, "on their way": 6, "over four fifths of the way": 2}}, "top": {"r²SCAN+rVV10": {"a_b_c_A": [5.257, 5.097, 5.103], "angles_deg": [89.8, 90.3, 90.0], "volume_per_cation_site_A3": 34.18, "by_element": {"Er": {"coordination": 6.7, "bond_A": 2.259, "bader_charge_e": 2.21}, "Zr": {"coordination": 6.4, "bond_A": 2.139, "bader_charge_e": 2.69}, "O": {"coordination": 3.3, "bond_A": 2.145, "bader_charge_e": -1.35}}, "mean_anion_shifts_from_fluorite_A": {"tetragonal_along_a": 0.296, "polar_along_c": -0.139, "antipolar_along_c": -0.112}, "mean_stress_in_the_plane_GPa": -0.4}, "gap_eV": {"r²SCAN+rVV10": 4.16, "HSE06": 5.26}}}, "changes": {"from": "ZrO2 with Er on 6.25% of the cation sites and compensating vacancies on 1.56% of the O sites, stress-free", "the barrier to uniform reversal by the tetragonal structure, in meV per formula unit": {"r²SCAN+rVV10": 1.3, "r²SCAN": 1.0, "PBEsol": 1.4, "HSE06": 1.2, "methods_agree_on_the_sign": "too close to tell"}, "the barrier to uniform reversal with the layers changing roles, in meV per formula unit": {"r²SCAN+rVV10": 0.0, "r²SCAN": -0.2, "PBEsol": 0.0, "LDA": 0.4, "HSE06": -0.8, "methods_agree_on_the_sign": "too close to tell"}, "the barrier to uniform reversal across the cation planes, in meV per formula unit": {"r²SCAN+rVV10": 2.1, "r²SCAN": 1.2, "PBEsol": 1.3, "LDA": 3.4, "HSE06": 0.1, "methods_agree_on_the_sign": "too close to tell"}, "the barrier on the lowest free path found, in meV per formula unit": {"r²SCAN+rVV10": 1.2, "r²SCAN": 0.8, "PBEsol": 1.2, "LDA": 1.7, "HSE06": 0.8, "methods_agree_on_the_sign": "too close to tell"}, "the polarisation that reverses by the tetragonal structure, in μC/cm²": {"r²SCAN+rVV10": 0.0, "r²SCAN": 0.0, "PBEsol": 0.0, "LDA": 0.1, "methods_agree_on_the_sign": "too close to tell"}, "the polarisation that reverses across the cation planes, in μC/cm²": {"r²SCAN+rVV10": -0.1, "r²SCAN": 0.0, "PBEsol": 0.0, "LDA": 0.0, "methods_agree_on_the_sign": "too close to tell"}}, "r²SCAN+rVV10_structure_at_the_top_by_the_tetragonal_structure": {"cell_A": [[10.517, 0.043, -0.018], [-0.041, 10.193, -0.018], [-0.041, 0.043, 10.201]], "fractional_positions": {"Er": "0.9895 0.0064 0.0256; 0.2503 0.5083 0.2811", "Zr": "0.9914 0.0059 0.5284; 0.0146 0.2461 0.2773; 0.0022 0.2536 0.7752; 0.9937 0.5085 0.0293; 0.9919 0.5034 0.5245; 0.0117 0.7511 0.2732; 0.0064 0.7462 0.7768; 0.2558 0.0024 0.2752; 0.2555 0.9998 0.7719; 0.2342 0.2359 0.0102; 0.2407 0.2440 0.5288; 0.2573 0.5062 0.7794; 0.2418 0.7499 0.0256; 0.2409 0.7418 0.5283; 0.4915 0.0061 0.0261; 0.4900 0.0044 0.5263; 0.5128 0.2411 0.2833; 0.5010 0.2506 0.7784; 0.5104 0.5117 0.0154; 0.4925 0.5048 0.5241; 0.5093 0.7433 0.2752; 0.5040 0.7530 0.7719; 0.7635 0.0072 0.2812; 0.7575 0.0052 0.7751; 0.7377 0.2462 0.0308; 0.7414 0.2438 0.5318; 0.7607 0.5046 0.2771; 0.7596 0.5076 0.7767; 0.7430 0.7541 0.0249; 0.7424 0.7449 0.5243", "O": "0.1442 0.1229 0.1495; 0.1067 0.1101 0.3958; 0.1426 0.1121 0.6450; 0.1098 0.1257 0.8930; 0.1100 0.3698 0.1311; 0.1587 0.3530 0.3880; 0.0836 0.3578 0.6271; 0.1572 0.3648 0.8758; 0.1406 0.6245 0.1409; 0.1046 0.6196 0.4006; 0.1445 0.6111 0.6481; 0.1068 0.6173 0.8960; 0.0975 0.8638 0.1363; 0.1726 0.8575 0.3788; 0.0849 0.8574 0.6265; 0.1597 0.8615 0.8777; 0.3905 0.1548 0.1431; 0.3570 0.1337 0.4006; 0.3933 0.1310 0.6517; 0.3529 0.1256 0.8955; 0.4162 0.3898 0.3693; 0.3384 0.3854 0.6347; 0.3988 0.3784 0.9066; 0.3985 0.6150 0.1476; 0.3637 0.6432 0.4064; 0.3947 0.6284 0.6534; 0.3591 0.6325 0.8999; 0.3377 0.8967 0.1221; 0.4226 0.8987 0.3666; 0.3386 0.8860 0.6260; 0.4101 0.8895 0.8757; 0.6401 0.1126 0.1516; 0.6117 0.1110 0.4039; 0.6398 0.1182 0.6530; 0.5995 0.1288 0.9031; 0.5751 0.3617 0.1326; 0.6691 0.3553 0.3786; 0.5844 0.3601 0.6313; 0.6539 0.3766 0.8873; 0.6507 0.6167 0.1428; 0.6075 0.6098 0.3935; 0.6442 0.6143 0.6434; 0.6098 0.6277 0.8912; 0.5794 0.8539 0.1214; 0.6690 0.8528 0.3703; 0.5860 0.8595 0.6248; 0.6564 0.8728 0.8816; 0.8856 0.1468 0.1543; 0.8596 0.1383 0.4038; 0.8930 0.1352 0.6501; 0.8473 0.1422 0.8956; 0.8357 0.3977 0.1202; 0.9179 0.3964 0.3692; 0.8360 0.3909 0.6278; 0.9125 0.3964 0.8756; 0.8971 0.6371 0.1503; 0.8557 0.6349 0.4000; 0.8942 0.6352 0.6488; 0.8563 0.6358 0.9008; 0.8323 0.8920 0.1297; 0.9207 0.8972 0.3715; 0.8307 0.8976 0.6158; 0.9049 0.8877 0.8654"}}, "run_times": ["tighter r²SCAN+rVV10 relaxations of the phases in our DFT code, 6 runs (95 atoms): 51 to 155 s each on 8 vCPUs (AMD EPYC 9755, Intel Xeon).", "one route's r²SCAN+rVV10 relaxations and elastic bands in our DFT code, with starts and steps from PET-MAD, 3 runs (95 atoms): 783 to 1,994 s each on 8 vCPUs (AMD EPYC 9755, Intel Xeon 6975P-C).", "a search for paths with PET-MAD, and its r²SCAN+rVV10 saddles in our DFT code, 2 runs (95 atoms): 979 to 1,810 s each on 16 vCPUs (AMD EPYC 9755).", "r²SCAN+rVV10 single points in our DFT code, with a search for lower electronic states and Bader charges (95 atoms): 1,744 s on 8 vCPUs (Intel Xeon).", "the phases, bands and saddle relaxed again in r²SCAN, in our DFT code, with steps from PET-MAD, 2 runs (95 atoms): 168 to 2,005 s each on 8 vCPUs (AMD EPYC 9755, Intel Xeon).", "tighter r²SCAN relaxations of the phases in our DFT code, 2 runs (95 atoms): 61 to 303 s each on 8 vCPUs (AMD EPYC 9755, Intel Xeon).", "r²SCAN single points in our DFT code, with a search for lower electronic states (95 atoms): 564 s on 8 vCPUs (AMD EPYC).", "the phases, bands and saddle relaxed again in PBEsol, in our DFT code, with steps from PET-MAD, 2 runs (95 atoms): 92 to 1,283 s each on 8 vCPUs (AMD EPYC, AMD EPYC 9755).", "tighter PBEsol relaxations of the phases in our DFT code, 2 runs (95 atoms): 45 to 158 s each on 8 vCPUs (AMD EPYC, AMD EPYC 9755).", "PBEsol single points in our DFT code, with a search for lower electronic states (95 atoms): 343 s on 8 vCPUs (AMD EPYC).", "the phases, bands and saddle relaxed again in LDA, in our DFT code, with steps from PET-MAD, 2 runs (95 atoms): 86 to 1,304 s each on 8 vCPUs (AMD EPYC, AMD EPYC 9755).", "tighter LDA relaxations of the phases in our DFT code, 2 runs (95 atoms): 55 to 106 s each on 8 vCPUs (AMD EPYC, AMD EPYC 9755).", "LDA single points in our DFT code, with a search for lower electronic states (95 atoms): 369 s on 8 vCPUs (AMD EPYC).", "HSE06 single points in our DFT code, with a search for lower electronic states, 2 runs (95 atoms): 56 to 63 s each on one H100.", "r²SCAN+rVV10 single points in our DFT code, with a search for lower electronic states and Berry phases (95 atoms): 2,347 s on 8 vCPUs (AMD EPYC 9755).", "r²SCAN single points in our DFT code, with a search for lower electronic states and Berry phases (95 atoms): 2,231 s on 8 vCPUs (AMD EPYC 9755).", "PBEsol single points in our DFT code, with a search for lower electronic states and Berry phases (95 atoms): 1,778 s on 8 vCPUs (AMD EPYC 9755).", "LDA single points in our DFT code, with a search for lower electronic states and Berry phases (95 atoms): 1,304 s on 8 vCPUs (AMD EPYC 9755)."]}